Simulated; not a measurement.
{"formula": "SrAgAuSn2", "space_group": "I-4m2", "property": "plasma frequency and Fermi velocity", "method": {"name": "r²SCAN", "program": "The DFT code and BoltzTraP2 26.3.1", "known_error": "In our tests on 28 metals, its plasma frequencies missed the measured ones by 13% in the median and were mostly too high, most of all in the magnets Fe and FeSn, at 1.7 and 2.6 times the measured."}, "notes": ["BoltzTraP2 interpolated the bands from 153 irreducible k-points. The sums over the Fermi surface are at 300 K, without spin–orbit coupling. The plasma frequency is Drude's, unscreened. All electrons are taken to have one mean free path λ, which isn't calculated. Correlations that make electrons heavier are left out."], "structure": {"cell": {"a": 4.73, "c": 11.407}, "sites": [["Sr", "2a", 0, 0, 0], ["Ag", "2c", 0, 0.5, 0.25], ["Au", "2d", 0, 0.5, 0.75], ["Sn", "4e", 0, 0, 0.3757]], "relaxed_in": "r²SCAN", "starting_structure": "a calculated one from the Alexandria database"}, "values": {"plasma_frequency_eV": 5.49, "rms_fermi_velocity_1e5_m_per_s": 9.79, "resistivity_times_mean_free_path_1e-16_ohm_m2": 16.2, "lowest_plasma_frequency_eV": 4.95, "highest_plasma_frequency_eV": 6.44, "resistivity_times_mean_free_path_along_best_axis_1e-16_ohm_m2": 12.8, "resistivity_times_mean_free_path_along_worst_axis_1e-16_ohm_m2": 18.7}, "ground_state": {"method": "r²SCAN", "program": "dft", "energy_above_hull_meV_per_atom": 21, "magnetic_order": "none"}, "notes_on_the_results": {"notes": ["The plasma frequency is 4.95 eV in the ab plane and 6.44 along c, with a root mean square of 5.49. On their own k-mesh, these sums have 0.31 states per eV and atom at the Fermi level.", "The resistivity times λ is 18.7 × 10⁻¹⁶ Ω m² in the ab plane and 12.8 along c, with a harmonic mean of 16.2."]}, "run_times": {"this_property": ["r²SCAN single point with band energies, 3 runs (5 atoms, 400 k-points): from 17 s (bands at 65 k-points) to 53 s (bands at 320 k-points) on 4 vCPUs (AMD EPYC), summing to 98 s.", "BoltzTraP2, band interpolation and Boltzmann transport, 2 runs (5 atoms, 3 bands): 9 s (153 irreducible k-points) and 10 s (65 irreducible k-points) on 4 vCPUs (AMD EPYC).", "Together these used 7.8 vCPU-minutes."]}}